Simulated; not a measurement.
{"formula": "La2NiO4", "space_group": "Cmce", "property": "core-level binding energy in X-ray photoemission", "of": {"line": "O 1s"}, "method": {"name": "r²SCAN+U (U = 2.4 eV on Ni) without the valence electrons' spin–orbit coupling, with a core electron taken out of one atom in a supercell of 84 atoms, and the valence electrons relaxed (ΔSCF)", "program": "dft", "known_error": "We have set no line with a U against a measurement. Without one, r²SCAN's own energies in crystals with a gap were usually too high, by up to 1.3 eV for a 1s line and 3.8 for others."}, "notes": ["The spins were started in the crystal's antiferromagnetic order.", "Counted from the valence band's top, an energy tells as much of that top as of the atom's charge, and a spectrum that is counted from the Fermi level would lie higher.", "The sites of O are numbered as the structure lists them, and a value without a site is the mean over its atoms.", "The energies are the calculation's own, with no measured line to set their scale. In the supercell, the DFT code's search for a lower state of the electrons was off. Satellites, vibrations and surfaces are left out.", "The remaining notes are on the crystal's structure and ground state.", "In our tests on oxides of divalent Mn or Ni, the gap in r²SCAN with a U was mostly too narrow, by up to 1.8 eV.", "r²SCAN+U can choose the wrong magnetic order, or give one to a crystal that really has none."], "structure": {"cell": {"a": 5.475, "b": 12.444, "c": 5.609}, "sites": [["La", "8f", 0, 0.1366, 0.4874], ["Ni", "4a", 0, 0, 0], ["O", "8e", 0.25, 0.4865, 0.25], ["O", "8f", 0, 0.1778, 0.0527]], "relaxed_in": "r²SCAN+U (U = 2.4 eV on Ni)", "starting_structure": "a measured one from the Crystallography Open Database"}, "values": {"binding_energy_from_the_valence_band_top_eV": 528.62, "binding_energy_from_the_valence_band_top_by_site_eV": {"O1": 528.66, "O2": 528.57}, "counted_from": "the valence band's top"}, "ground_state": {"method": "r²SCAN+U", "program": "dft", "energy_above_hull_meV_per_atom": 10, "magnetic_order": "antiferromagnetic"}, "notes_on_the_results": {"notes": ["The same calculation in plain r²SCAN gives a mean of 529.14 eV.", "The hole leaves the supercell charged. The DFT code adds 0.37 eV for its periodic images, with the electrons' permittivity of 5.1 to 5.6 that it gives in PBEsol+U."]}, "run_times": {"this_property": ["r²SCAN+U single point (14 atoms, 24 k-points, spin-polarised): 10 s on 4 vCPUs (AMD EPYC).", "PBEsol+U DFPT permittivity and Born charges with their ground state (14 atoms, 120 k-points, 288-point k-mesh for the field's response in a reduced basis, spin-polarised): 3.6 min on 16 vCPUs (AMD EPYC).", "pydefect, image-charge correction: 2 s on 4 vCPUs (AMD EPYC).", "r²SCAN+U ΔSCF core-level binding energy from a ground state and a core-hole run, 2 runs (84 atoms, 4 k-points, spin-polarised): 4.2 min each on 16 vCPUs (AMD EPYC).", "r²SCAN single point (14 atoms, 24 k-points, spin-polarised): 9 s on 4 vCPUs (AMD EPYC).", "r²SCAN ΔSCF core-level binding energy from a ground state and a core-hole run, 2 runs (84 atoms, 4 k-points, spin-polarised): 3.0 to 3.1 min each on 16 vCPUs (AMD EPYC).", "Together these used 4.8 vCPU-hours."]}}